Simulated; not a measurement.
{"formula": "ScCd", "space_group": "Pm-3m", "property": "orbital make-up of the electronic states", "method": {"name": "r²SCAN, with Löwdin's projections of the states", "program": "our DFT code", "known_error": "In our tests on 61 crystals, our DFT code and VASP agreed within 0.05 eV on a centre and 1 point on a share nine times in ten, but another choice of orbitals often changes a share by 10 to 60% of itself, and typically moves a centre by 0.1 eV, or by 0.3 for an early metal's d and 0.7 for a metal's p."}, "notes": ["Our DFT code projects the states on free atoms' orbitals, made orthogonal by Löwdin's method, and our own script averages over energy, so counts and shares are approximate.", "A shell's centre is the mean energy of the middle 80% of its filled states, over all its element's atoms, and its marks are the means around their 10% and 90% points. Its count includes its share of the bonds, so a formally empty shell has one too.", "In our tests against measurement (in arXiv:1505.05245 and arXiv:2007.11150), r²SCAN put the d states of Zn and Cd 1.6 to 3.2 eV too high.", "Energies are from the Fermi level, and states are counted down to −17 eV. A shell may have gaps between its marks, so its centre is a mean and needn't be a level. Weight in a distant band can pull a mark far out, and the centre too.", "Densities of states are of both spins, and are converged to about 5%, except beside narrow peaks and in dips. Those at the Fermi level are averaged over about 0.1 eV, so beside a steep edge they take in its tail.", "The rest of the states lies in shells that aren't named, such as most elements' outer s, or in no orbital, as between the atoms. Most metals' empty p shells aren't projected on, so their neighbours' counts and shares take in part of that weight.", "The d shell of Sc is wide enough to take in part of the neighbours' states, so its weight in the filled states and at the Fermi level can be too high."], "values": {"filled_shells": {"Sc 3d": {"electrons_per_atom": 2.1, "centre_eV": -1.4, "lower_mark_eV": -4.5, "upper_mark_eV": -0.2}, "Cd 4d": {"electrons_per_atom": 9.9, "centre_eV": -8.99, "lower_mark_eV": -9.2, "upper_mark_eV": -8.7}}, "states_at_the_fermi_level_per_eV_per_atom": 0.81, "mean_states_per_eV_per_atom_in_ranges_from_the_fermi_level": {"−1.5 to 0 eV": 0.71, "−0.3 to 0 eV": 0.72, "0 to 0.3 eV": 1.22, "0 to 1.5 eV": 1.1}, "shares_at_the_fermi_level_percent": {"Sc 3d": 81, "Cd 4d": 1, "the rest": 18}, "states_at_the_fermi_level_per_eV_per_atom_of_its_element": {"Sc 3d": 1.3, "Cd 4d": 0.02}}, "structure": {"cell": {"a": 3.522}, "sites": [["Sc", "1a", 0, 0, 0], ["Cd", "1b", 0.5, 0.5, 0.5]], "relaxed_in": "r²SCAN", "starting_structure": "a calculated one from the Materials Project"}, "ground_state": {"method": "r²SCAN", "program": "our DFT code", "energy_above_hull_meV_per_atom": 0, "magnetic_order": "none"}, "notes_on_the_results": {"notes": ["Within 1.5 eV of the Fermi level the density of states, per eV and atom and averaged over about 0.1 eV, is highest (1.61) at +1.45 eV. Within 1.5 eV of the Fermi level it is lowest (0.24) at +0.55 eV."]}, "run_times": {"this_property": ["Our DFT code, r²SCAN single point with density of states (2 atoms, 10×10×10 k-mesh, 19×19×19 k-mesh for the density of states): 5 s on 4 vCPUs (AMD EPYC)."]}}